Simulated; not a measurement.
{"material": "amorphous Si oxynitride with 14% N", "nominal_atomic_percent": {"N": 9.12, "O": 56.03, "Si": 34.85}, "how_its_cells_were_made": "The learned potential PET-MAD-S 1.6 cooled 6 melts of about 100 atoms (starting temperature 4000 to 4500 K) at 88 to 99 K/ps, with its pressure corrected to DFT's, to 45% of their starting temperature, and then to 300 K in a few ps. VASP, in r²SCAN+rVV10 without spin, then relaxed each glass's atoms and volume at 0 K. Springs kept the hot anions from pairing. So fast a quench leaves more disorder than a real glass has, and the composition may really crystallise or unmix.", "cell": "Number 1 of 6. One cell's values scatter about the glass's.", "atoms_in_the_cell": {"N": 10, "O": 57, "Si": 36}, "structure": {"method": "A learned potential's quench, last relaxed in r²SCAN+rVV10 by our DFT code.", "cubic_cell_side_angstrom": 11.132, "positions_angstrom": {"N": [[5.81, 9.66, 0.91], [10.56, 4.4, 11.09], [1.38, 6.8, 11.1], [2.81, 7.75, 8.79], [9.83, 9.74, 3.31], [1.55, 5.1, 6.55], [2.15, 2.09, 8.7], [10.79, 3.57, 8.38], [8.36, 2.92, 9.9], [0.45, 6.08, 8.96]], "O": [[7.08, 2.83, 3.86], [9.1, 4.59, 4.25], [3.4, 3.3, 5.83], [6.49, 0.63, 2.62], [7.99, 3.7, 7.27], [0.27, 8.99, 5.56], [2.86, 9.19, 6.47], [3.62, 4.24, 8.37], [3.91, 2.69, 10.71], [3.07, 0.79, 6.4], [8.6, 3.75, 1.81], [4.53, 9.26, 3.25], [4.5, 5.4, 3.5], [0.77, 0.03, 2.22], [5.72, 7.29, 4.6], [6.03, 3.81, 0.2], [8.35, 1.16, 7.63], [4.19, 0.17, 1.48], [5.85, 7.7, 7.22], [9.26, 10.34, 6.11], [9.53, 10.33, 8.91], [6.72, 7.58, 10.55], [8.12, 8.32, 1.61], [11.08, 6.23, 4.62], [8.33, 5.81, 0.18], [4.39, 5.63, 6.33], [2.22, 7.29, 4.92], [2.61, 6.8, 2.34], [0.44, 8.86, 9.61], [7.94, 6.02, 8.69], [0.12, 0.36, 4.72], [6.47, 1.2, 0.08], [5.73, 7.23, 1.89], [3.47, 4.53, 1.36], [2.03, 4.83, 3.83], [4.71, 9.75, 8.25], [2.15, 9.95, 4.08], [1.89, 4.17, 10.34], [10.08, 5.89, 2.19], [4.93, 2.67, 2.24], [10.81, 1.76, 10.0], [6.24, 2.39, 8.89], [0.5, 0.88, 7.45], [4.92, 1.54, 4.62], [5.52, 9.76, 5.72], [0.63, 8.52, 1.92], [7.29, 9.87, 7.71], [9.2, 7.98, 10.02], [9.83, 5.58, 6.9], [7.16, 5.78, 6.17], [10.17, 10.0, 0.44], [7.01, 5.35, 3.07], [3.03, 8.89, 0.98], [2.38, 10.53, 8.6], [7.18, 9.3, 3.81], [8.8, 7.29, 3.99], [2.38, 1.51, 3.98]], "Si": [[4.56, 3.44, 0.87], [2.95, 3.29, 9.53], [3.42, 1.82, 5.2], [5.84, 0.21, 1.18], [1.88, 8.84, 5.27], [9.39, 4.98, 1.03], [8.08, 6.83, 10.08], [0.78, 5.33, 10.48], [7.94, 4.03, 3.27], [7.77, 2.5, 8.3], [10.03, 3.22, 9.97], [10.39, 10.14, 4.96], [6.75, 2.62, 10.46], [1.36, 7.5, 9.46], [5.72, 6.5, 6.2], [5.7, 9.05, 4.32], [9.77, 6.01, 3.78], [1.45, 5.85, 4.99], [1.88, 7.74, 1.26], [4.23, 9.67, 1.67], [5.84, 1.92, 3.36], [3.22, 4.57, 6.84], [10.9, 9.9, 1.91], [3.09, 5.34, 2.72], [3.16, 9.18, 8.1], [8.52, 8.66, 3.15], [8.28, 5.29, 7.27], [0.45, 2.07, 8.58], [8.68, 10.7, 7.59], [6.65, 8.21, 0.91], [1.4, 0.23, 3.72], [2.15, 0.7, 7.72], [10.12, 9.32, 10.06], [0.11, 5.1, 7.64], [5.77, 6.29, 3.18], [5.86, 9.32, 7.26]]}}, "density": {"method": "The volume that VASP's r²SCAN+rVV10 gave after the learned potential's quench.", "known_error": "It was 4% from the measured density (root mean square) in 45 oxide glasses and dense films.", "g_per_cm3": 2.48}, "thermal_conductivity": {"method": "Calculated by the harmonic theory of Allen and Feldman, in r²SCAN+rVV10 without spin, by our plane-wave PAW DFT code. That relaxed the cell's atoms again at its volume, to 0.003 eV/Å, and found its force constants by perturbation theory, at 500 eV and Γ. They were interpolated to 4×4×4 wavevectors, with the long-ranged forces of the Born charges. A mode's diffusivity sums its couplings to the others by the heat flux, and we gave that sum's delta function a Gaussian's standard deviation of 1.5 meV, which is four spacings of the lower half of the modes. The modes have Bose–Einstein statistics, and the structure is frozen at every temperature. Anharmonicity, the long free paths of sound waves, any electrons' heat and a film's interfaces are left out.", "known_error": "It usually reads low, and it failed its check on films. For about 55 bulk oxide glasses at room temperature, it gave a median 0.8 of the measured value, and 0.65 to 1.1 for eight in ten. About a quarter of those were measured as diffusivities, which we multiplied by our own heat capacities. For 19 oxide and nitride films the median was 0.8 too, but that range was 0.5 to 1.6, and it predicted the changes between one laboratory's films no better than assuming none. In–Zn and In–Ga–Zn oxides read 0.45 to 0.75, and no oxide of Hf or Zr could be checked. Other temperatures are nearly unchecked, and the cold values can be much lower still, as Si₃N₄'s was at 100 K.", "at_300_k_w_per_m_k": 0.989, "along_x_y_and_z_at_300_k_w_per_m_k": [1.06, 0.924, 0.981], "by_temperature_w_per_m_k": {"100 K": 0.449, "150 K": 0.653, "200 K": 0.799, "250 K": 0.907, "300 K": 0.989, "400 K": 1.1, "500 K": 1.18, "600 K": 1.23}}, "dielectric_response": {"method": "Perturbation theory in r²SCAN+rVV10 by our DFT code, on a shifted 2×2×2 mesh, with the ions' part from the harmonic modes at Γ. One soft mode can dominate that part in a cell.", "known_error": "These weren't themselves checked against measurements. In 356 oxide cells both constants were a median 2% above those of a method in VASP, whose static constant erred by about 25% against measured oxides. That one was 1.6 to 1.8 times too high for five of nine films with much La or Zr, and only 0.4 to 0.6 of the four highest measured constants, those of Nb₂O₅, SrTa₂O₆, LaLuO₃ and a bismuth borate.", "electronic_dielectric_constant": 2.45, "static_dielectric_constant": 4.51, "mean_born_charges_e": {"N": -2.0, "O": -1.67, "Si": 3.2}}, "run_times": ["r²SCAN+rVV10 relaxation, perturbation theory with a field and Allen–Feldman sums in our DFT code (103 atoms): 400 s on 16 vCPUs (AMD EPYC)."]}